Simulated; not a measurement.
{"formula": "VAgGa", "space_group": "P2_1/m", "property": "relaxed structure and formation energy", "method": {"name": "r²SCAN", "program": "dft", "known_error": "On magnetic metals in our tests, it missed measured formation enthalpies by 0.08 eV per atom and volumes by 2% on average. Its competing phases and elements may have used any of our builds. Put on one zero, their energies agreed within 0.13 meV per atom in nine of ten, but about one magnetic run in fifty ended in another state."}, "notes": ["A learned potential took the relaxation's first steps, and DFT finished it. No distortion of lower symmetry was looked for, except any that an order of spins or orbitals brings, so the crystal may be unstable against one.", "The hull is built from a list of measured and predicted phases of these elements, in the same method. Most of those were relaxed by a learned potential and then loosely by DFT, which in a few left the potential's cell as it was.", "In our tests the cohesive energies of 22 transition metals missed by 0.4 eV per atom on average, and a compound carries its elements' errors in proportion.", "The states at the Fermi level are averaged over about 0.1 eV.", "The formation energy is relative to bcc V, fcc Ag and α-Ga.", "Our list of phases has no other structure of this formula, so none was compared.", "r²SCAN's large moments on V made several metals' volumes over 5% too large in our tests."], "caution": "Some of these results are doubtful; see the notes after them.", "values": {"formation_energy_eV_per_atom": -0.13, "energy_above_hull_meV_per_atom": 71, "cohesive_energy_eV_per_atom": 3.59, "band_gap_eV": 0.0, "states_at_fermi_level_per_eV_per_atom": 0.31, "unenhanced_sommerfeld_coefficient_mJ_per_K2_per_mol_of_atoms": 0.73, "density_g_per_cm3": 8.18, "volume_Å3_per_atom": 15.47, "magnetic_order": "antiferromagnetic", "kind_of_order_is_decided_in_this_method": true, "net_moment_μB_per_formula_unit": 0.0, "dimensions_of_bonding": 3, "is_polar": false, "nearest_neighbours_Å": {"V–Ga": 2.54, "Ag–Ga": 2.72}, "neighbours": {"V": "6 Ga at 2.54 to 2.91 Å, 4 V (2 at 2.67 and 2 at 2.83 Å) and 2 Ag at 2.87 and 2.88 Å [anticuboctahedron]", "Ag": "4 Ga (2 at 2.72, 1 at 2.91 and 1 at 3.06 Å), 6 Ag (2 at 2.81 and 4 at 2.83 Å) and 2 V at 2.87 and 2.88 Å [anticuboctahedron]", "Ga": "6 V at 2.54 to 2.91 Å, 4 Ag (2 at 2.72, 1 at 2.91 and 1 at 3.06 Å) and 2 Ga at 2.83 Å [anticuboctahedron]"}, "lowest_mixture_of_other_formulas": [{"formula": "VGa", "space_group": "P4/mmm", "share_of_atoms": 0.667, "formation_energy_eV_per_atom": -0.301, "structure_is_by_analogy": true}, {"formula": "Ag", "share_of_atoms": 0.333}], "energy_above_that_mixture_meV_per_atom": 71}, "structure": {"cell": {"a": 2.825, "b": 4.414, "c": 7.497, "beta": 96.91}, "sites": [["V", "2e", 0.1275, 0.25, 0.0937], ["Ag", "2e", 0.7305, 0.25, 0.4296], ["Ga", "2e", 0.3997, 0.25, 0.7831]], "relaxed_in": "r²SCAN", "before_relaxation": {"source": "a calculated one from the Alexandria database", "space_group": "P2_1/m", "cell": {"a": 2.81, "b": 4.346, "c": 7.661, "beta": 97.13}, "sites": [["V", "2e", 0.1207, 0.25, 0.0885], ["Ag", "2e", 0.7259, 0.25, 0.4221], ["Ga", "2e", 0.3986, 0.25, 0.7852]]}}, "notes_on_the_results": {"notes": ["Only some starts reach its moments, and DFT often gives such a metal moments that the real one lacks, so this one's may not be real."]}, "run_times": {"relaxation_and_ground_state": ["The learned potential PET-OMat, first guess at the structure, which DFT may not use (6 atoms): 9 s on 4 vCPUs (AMD EPYC).", "r²SCAN single point, 14 runs (6 atoms): from 5 s (352 k-points, light settings) to 23 s (352 k-points, spin-polarised, light settings) on 4 vCPUs, summing to 2.8 min.", "r²SCAN single point, 14 runs (12 atoms, spin-polarised): from 10 s to 37 s (both of those: 180 k-points, light settings) on 16 vCPUs, summing to 4.7 min.", "r²SCAN relaxation, 3 runs: from 8 s (6 atoms, 432 k-points, 7 steps) to 30 s (12 atoms, 210 k-points, spin-polarised, 7 steps) on 16 vCPUs (Intel Xeon), summing to 47 s.", "r²SCAN single point with band energies (12 atoms, 480 k-points, bands at 356 k-points, spin-polarised): 40 s on 16 vCPUs (Intel Xeon).", "Together these used 1.8 vCPU-hours."]}}